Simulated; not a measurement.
{"formula": "MnFeIrGe", "space_group": "Pmn2_1", "property": "Mössbauer parameters", "of": {"nucleus": "193Ir"}, "method": {"name": "r²SCAN", "program": "dft", "known_error": "These runs use the DFT code's usual PAW data, as the ground state did."}, "notes": ["The hyperfine field rests on the calculated magnetic order, leaves out its orbital and dipolar parts, which can be as large, and isn't given as a value. It has hardly been tested at this nucleus, and may be several times off.", "Spin–orbit coupling is left out, which can move the gradients at and beside Ir. In our tests it moved some heavy elements' by next to nothing, and Bi's in Bi₂Se₃ by over half.", "The gradients are those of the magnetic state, whose order, uneven filling of the orbitals or slight distortion can give a site a gradient or an asymmetry that the structure's symmetry forbids.", "The remaining notes are on the crystal's structure and ground state.", "r²SCAN puts the magnetic metals Cr, Fe and Co too low in energy beside many of their compounds, so one that has been made can seem unstable, most of all where that element is among its competing phases.", "r²SCAN can give a metal moments that are too large, or that the real one lacks, and can choose the wrong order."], "structure": {"cell": {"a": 4.093, "b": 4.14, "c": 6.26}, "sites": [["Mn", "2a", 0, 0.2349, 0], ["Fe", "2a", 0, 0.7364, 0.2471], ["Ir", "2a", 0, 0.7392, 0.7504], ["Ge", "2a", 0, 0.2498, 0.5005]], "relaxed_in": "r²SCAN", "starting_structure": "a calculated one from the Open Quantum Materials Database"}, "values": {"sites": {"Ir": {"isomer_shift_mm_per_s": 0.04, "quadrupole_splitting_mm_per_s": 0.85, "Vzz_1e21_V_per_m2": 5.47, "asymmetry": 0.2, "Vzz_axis": "along its bonds to Ge and Mn", "contact_hyperfine_field_T": null}}}, "ground_state": {"method": "r²SCAN", "program": "dft", "energy_above_hull_meV_per_atom": 128, "magnetic_order": "antiferromagnetic"}, "notes_on_the_results": {"notes": ["The parameters are for atoms at rest. Velocities are for the γ ray of 73 keV. The splitting has the sign of eQVzz, for the ground level's tabulated quadrupole moment Q of +751 mb (Stone, IAEA, INDC(NDS)-0833, 2021).", "At Ir the calculation gives a contact hyperfine field of size 7.1 T.", "By Löwdin's projections in the DFT code, Ir's d orbitals hold 8.18 electrons, and dxy + dx²−y² − (dxz + dyz)/2 − dz² is +0.04, with z along the axis of Vzz. These counts move charge from anions to cations, so they compare only between sites with like neighbours, and to about 0.03 electron. A positive imbalance makes Vzz more positive, but uneven p orbitals, which aren't counted, often outweigh it.", "The isomer shift is against Ir metal, from the density at the nucleus by a straight line that is fitted to the measured shifts of 7 sites. So few sites make the known error itself unsure, and five of them are complex ions, which we calculated in salts of our own choice.", "The remaining notes are on the crystal's structure and ground state.", "The crystal's relaxation began in space group F-43m with 4 atoms in the primitive cell, and didn't keep that symmetry."]}, "run_times": {"this_property": ["r²SCAN single point with electric field gradients (16 atoms, 924 k-points, spin-polarised): 2.3 min on 16 vCPUs (Intel Xeon).", "r²SCAN single point with electric field gradients on a coarser k-mesh as a check (16 atoms, 420 k-points, spin-polarised): 50 s on 16 vCPUs (Intel Xeon).", "r²SCAN single point (16 atoms, 1,024 k-points, spin-polarised): 2.4 min on 16 vCPUs (AMD EPYC).", "Together these used 89 vCPU-minutes."]}}